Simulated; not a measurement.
{"formula": "SrCoRuO5", "space_group": "C2/c", "property": "refractive index and optical absorption", "method": {"name": "r²SCAN+U by independent particles, moved to HSE06's gap, without excitons, local fields, phonons or spin–orbit coupling", "program": "dft", "known_error": "We have no test on magnets, and in our tests on 54 other crystals with direct gaps over 1.2 eV, it missed the refractive index measured below the gap by 3% on average."}, "notes": ["The onsets share the error of HSE06's gap. In our tests on 44 magnetic insulators of 3d metals, HSE06 missed the measured gap, mostly an edge of absorption, by 0.7 eV on average, and was usually too wide.", "The remaining notes are on the crystal's structure and ground state.", "r²SCAN+U can choose the wrong magnetic order, or give one to a crystal that really has none."], "caution": "Some of these results are doubtful; see the notes after them.", "values": {"refractive_index_at_long_wavelengths": 2.58, "electronic_permittivity": 6.66, "refractive_index_at_589_nm": 2.99, "refractive_index_at_589_nm_by_polarisation": {"at 33° from c": 2.86, "along b": 3.01, "at 55° from a": 3.1}, "birefringence_at_long_wavelengths": 0.123, "birefringence_at_589_nm": 0.235, "abbe_number": null, "onset_of_direct_absorption_at_1_per_μm_eV": 2.39, "onset_above_band_gap_eV": 0.8, "onset_of_direct_absorption_at_10_per_μm_eV": 2.55, "direct_absorption_at_589_nm_per_μm": 0.81, "efficiency_of_an_ideal_solar_cell_0.5_μm_thick_by_direct_absorption_percent": 12.4}, "structure": {"cell": {"a": 6.588, "b": 9.244, "c": 7.278, "beta": 111.84}, "sites": [["Sr", "4e", 0, 0.3326, 0.25], ["Co", "4e", 0, 0.6835, 0.25], ["Ru", "4a", 0, 0, 0], ["O", "4e", 0, 0.0677, 0.25], ["O", "8f", 0.094, 0.1935, 0.598], ["O", "8f", 0.1954, 0.4408, 0.9267]], "relaxed_in": "r²SCAN+U (U = 2.3 eV on Co)", "starting_structure": "a calculated one from the Alexandria database"}, "ground_state": {"method": "r²SCAN+U", "program": "dft", "energy_above_hull_meV_per_atom": 37, "magnetic_order": "ferrimagnetic"}, "notes_on_the_results": {"notes": ["Every transition is moved up by 1.18 eV, which makes the least direct gap 1.99 eV, as in HSE06. The band gap in HSE06 is 1.59 eV, and without a phonon or the flip of a spin nothing is absorbed between the two.", "The transition across r²SCAN+U's least direct gap, at Γ, is weak: its Kane energy 2|p|²/m is 0.01 eV, as a mean over polarisations. The first transition at that point whose mean Kane energy is 1 eV or more lies 0.91 eV higher.", "Direct absorption that is under 1 per μm, but can still matter in a thick piece, begins at the least direct gap of 1.99 eV.", "Some polarisation reaches 1 per μm at 2.07 eV, and at 2.46 eV all of them do, a spread of 0.39 eV. The first polarisation lies at 35° from a and the last at 12° from c, 89° apart. In between, the strongest absorption falls back to 1.4 per μm, at 2.31 eV.", "Up to 9 eV, the mean ε₂, smoothed, has peaks of 11 at 3.4 eV and 4.2 at 7.0 eV.", "Light of 589 nm lies above the direct gap, so the index there is the real part of a complex one, which we haven't tested and which can change fast with the wavelength. The mean index rises by 0.6048 from 656 to 486 nm, for an Abbe number of 3.3, which doesn't count, since the crystal absorbs at or near those wavelengths.", "Sunlight (AM1.5G) offers 25.7 mA/cm² above the band gap of 1.59 eV, of which a film 500 nm thick on a mirror, with no reflection at its front, absorbs 10.6 by direct transitions. With only the radiative loss of a perfect absorber with that gap, a film's efficiency would be 12.4%. That is as uncertain as the absorption near the edge.", "The shift exceeds the gap that it corrects, so the strength of the absorption near the edge is uncertain. Where that absorption is strong, the index is uncertain too, even at long wavelengths. In a magnet one shift for all transitions is crude, and those within an ion's own shell, which colour many such crystals, are missing.", "HSE06 can hold up moments and open a false gap in a compound of a 4d or 5d metal that is really a metal, as many ruthenates and molybdates are.", "The remaining notes are on the crystal's structure and ground state.", "The crystal has moments on Ru, which has no U, and in our tests on such compounds the gap in r²SCAN+U was typically a third of HSE06's.", "The ground state leaves out spin–orbit coupling, which is strong on Ru, and can change or remove the moments, and with them the order and any gap."]}, "run_times": {"this_property": ["HSE06 single point with band energies (16 atoms, 45 k-points, bands at 6 k-points, spin-polarised): 63 s on 16 vCPUs (AMD EPYC).", "r²SCAN+U single point with independent-particle optics, 2 runs (16 atoms, 192 k-points, spin-polarised): 52 s (1 k-point for the optics, 51 empty bands) and 10 min (76 empty bands) on 16 vCPUs (AMD EPYC).", "Together these used 3.3 vCPU-hours."]}}